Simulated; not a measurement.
{"formula": "PbTe", "space_group": "P6_3/mmc", "property": "orbital make-up of the electronic states", "method": {"name": "r²SCAN+rVV10, with Löwdin's projections of the states", "program": "our DFT code", "known_error": "In our tests on 61 crystals, our DFT code and VASP agreed within 0.05 eV on a centre and 1 point on a share nine times in ten, but another choice of orbitals often changes a share by 10 to 60% of itself, and typically moves a centre by 0.1 eV, or by 0.3 for an early metal's d and 0.7 for a metal's p."}, "notes": ["Our DFT code projects the states on free atoms' orbitals, made orthogonal by Löwdin's method, and our own script averages over energy, so counts and shares are approximate.", "A shell's centre is the mean energy of the middle 80% of its filled states, over all its element's atoms, and its marks are the means around their 10% and 90% points. Its count includes its share of the bonds, so a formally empty shell has one too.", "Energies are from the valence-band top, and states are counted down to −17 eV. A shell may have gaps between its marks, so its centre is a mean and needn't be a level. Weight in a distant band can pull a mark far out, and the centre too.", "The shares of the highest filled and the lowest empty state are means over any states that are degenerate with them. Those within 0.3 eV can differ, since a flatter band nearby can outweigh that state.", "The rest of the states lies in shells that aren't named, such as most elements' outer s, or in no orbital, as between the atoms.", "These states are calculated without spin–orbit coupling, which would split Pb 6p and Te 5p, and could mix or swap the make-up of the band edges.", "The remaining notes are on the crystal's structure and ground state.", "Without spin–orbit coupling, the gap in r²SCAN+rVV10 of a compound of Pb, Bi or Po can be far wider than the real one, as it is in PbTe and Bi₂Te₃.", "With spin–orbit coupling a gap in r²SCAN+rVV10 is usually too narrow, so it needn't be nearer the real one than the gap without."], "structure": {"cell": {"a": 4.421, "c": 8.128}, "sites": [["Pb", "2c", "1/3", "2/3", 0.25], ["Te", "2a", 0, 0, 0]], "relaxed_in": "r²SCAN+rVV10", "starting_structure": "a calculated one from the Alexandria database"}, "values": {"filled_shells": {"Pb 6s": {"electrons_per_atom": 1.9, "centre_eV": -7.68, "lower_mark_eV": -10.0, "upper_mark_eV": -2.6}, "Pb 6p": {"electrons_per_atom": 1.8, "centre_eV": null, "lower_mark_eV": null, "upper_mark_eV": -1.1}, "Te 5s": {"electrons_per_atom": 1.8, "centre_eV": -10.58, "lower_mark_eV": -11.6, "upper_mark_eV": -7.1}, "Te 5p": {"electrons_per_atom": 4.4, "centre_eV": -1.96, "lower_mark_eV": -5.0, "upper_mark_eV": -0.5}}, "shares_within_0.3_eV_of_the_valence_band_top_percent": {"Te 5p": 80, "Pb 6s": 14, "Pb 6p": 4, "Te 5s": 1, "the rest": 1}, "shares_within_0.3_eV_of_the_conduction_band_bottom_percent": {"Pb 6p": 71, "Te 5s": 16, "Te 5p": 7, "Pb 6s": 1, "the rest": 6}, "shares_of_the_highest_filled_state_percent": {"Te 5p": 71, "Pb 6s": 28, "the rest": 1}, "shares_of_the_lowest_empty_state_percent": {"Pb 6p": 76, "Te 5s": 18, "the rest": 6}}, "ground_state": {"method": "r²SCAN+rVV10", "program": "our DFT code", "energy_above_hull_meV_per_atom": 110, "magnetic_order": "none"}, "notes_on_the_results": {"notes": ["Part of Pb 6p lies far down, among the s bands, which pull its lower mark down to −10.1 eV, and can pull its centre too, which comes out at −3.21 eV, so neither is given as a value.", "The remaining notes are on the crystal's structure and ground state.", "The crystal lies 110 meV per atom above another structure of this formula, a measured one (COD 9011358) in space group Fm-3m.", "Spin–orbit coupling takes the ground state's density of states at the Fermi level from 0.00 to 0.11 per eV per atom."]}, "run_times": {"this_property": ["Our DFT code, r²SCAN+rVV10 single point with density of states (4 atoms, 256 k-points, 1,575-point k-mesh for the density of states): 17 s on 4 vCPUs (AMD EPYC)."]}}